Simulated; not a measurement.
{"formula": "Zr3Si", "space_group": "I4/mmm", "property": "electric field gradients and quadrupole couplings", "method": {"name": "r²SCAN", "program": "dft", "known_error": "In our tests on 74 crystals, 83 quadrupole couplings of various elements lay typically 10% from the measured ones, and within 25% four times in five, though small ones can be far off."}, "notes": ["The gradients are for atoms at rest. Vzz is the tensor's principal value of largest size. A coupling is the size of eQVzz/h, for the isotope's tabulated quadrupole moment Q (Stone, IAEA, INDC(NDS)-0833, 2021). A site's number counts its element's sites in the structure's order."], "caution": "Some of these results are doubtful; see the notes after them.", "structure": {"cell": {"a": 4.182, "c": 9.272}, "sites": [["Zr", "2a", 0, 0, 0], ["Zr", "4d", 0, 0.5, 0.25], ["Si", "2b", 0, 0, 0.5]], "relaxed_in": "r²SCAN", "starting_structure": "a guess, made by putting other elements into a known structure and scaling its cell"}, "values": {"sites": {"Zr1": {"Vzz_1e21_V_per_m2": -12.7, "asymmetry": 0.0, "Vzz_axis": "along c", "isotope": "91Zr", "quadrupole_coupling_size_MHz": 53.9, "highest_NQR_line_MHz": 16.2}, "Zr2": {"Vzz_1e21_V_per_m2": -0.22, "asymmetry": 0.0, "Vzz_axis": "along c", "isotope": "91Zr", "quadrupole_coupling_size_MHz": 0.92, "highest_NQR_line_MHz": 0.276}, "Si": {"Vzz_1e21_V_per_m2": 0.64, "asymmetry": 0.0}}}, "ground_state": {"method": "r²SCAN", "program": "dft", "energy_above_hull_meV_per_atom": 296, "magnetic_order": "none"}, "notes_on_the_results": {"notes": ["At Si, a coarser mesh of k-points may change the gradient by up to a quarter, or by 0.04 × 10²¹ V/m² where it is small.", "The remaining notes are on the crystal's structure and ground state.", "Another structure of this formula, one from the Materials Project in space group P4_2/n, lies 272 meV per atom below the crystal."]}, "run_times": {"this_property": ["r²SCAN single point with electric field gradients (4 atoms, 12,800 k-points): 14 s on 16 vCPUs (AMD EPYC).", "r²SCAN single point with electric field gradients (4 atoms, 4,800 k-points): 17 s on 4 vCPUs (AMD EPYC).", "Together these used 4.9 vCPU-minutes."]}}